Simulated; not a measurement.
{"formula": "MgMnAu2", "space_group": "P4/mmm", "property": "Bader charges", "method": {"name": "r²SCAN, with Bader's analysis of the density", "program": "our DFT code", "known_error": "In our tests on over 100 crystals, our DFT code's and VASP's mean charges of an element differed by 0.01 e in the median, and by about 0.3 e at most, in perchlorates, where our DFT code's match a calculation with all the electrons."}, "notes": ["A Bader charge is not an oxidation state: in a salt it's usually smaller, and in an alloy it also counts how the atoms share the space.", "Our own script averages the atoms' charges, and gives any maximum of the density on a bond between two like atoms of a non-metal or metalloid to those atoms.", "Electrons between the atoms, as in an electride, count as an atom's unless the density has a maximum there.", "The values leave out spin–orbit coupling.", "The remaining notes are on the crystal's structure and ground state.", "r²SCAN can give a metal moments that are too large, or that the real one lacks, and can choose the wrong order."], "caution": "The crystal's structure or ground state is in some doubt; see the notes after the results.", "structure": {"cell": {"a": 3.246, "c": 6.467}, "sites": [["Mg", "1a", 0, 0, 0], ["Mn", "1b", 0, 0, 0.5], ["Au", "2h", 0.5, 0.5, 0.2575]], "relaxed_in": "r²SCAN", "starting_structure": "a calculated one from the Alexandria database"}, "values": {"mean_charges_e": {"Mg": 1.62, "Mn": 0.98, "Au": -1.3}, "mean_basin_volumes_Å3": {"Mg": 5.7, "Mn": 11.4, "Au": 25.5}}, "ground_state": {"method": "r²SCAN", "program": "our DFT code", "energy_above_hull_meV_per_atom": 23, "magnetic_order": "ferromagnetic", "kind_of_order_is_decided_in_this_method": false}, "notes_on_the_results": {"notes": ["The remaining notes are on the crystal's structure and ground state.", "The magnetic order is undecided, since the lowest states are too close to rank with confidence."]}, "run_times": {"this_property": ["Our DFT code, r²SCAN single point with Bader charges (4 atoms, 3,072 k-points, spin-polarised): 1.7 min on 4 vCPUs (Intel Xeon)."]}}